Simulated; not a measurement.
{"formula": "C10H8CaO11Zn", "space_group": "P2/c", "property": "refractive index and optical absorption", "method": {"name": "r²SCAN+rVV10 by independent particles, moved to HSE06's gap, without excitons, local fields, phonons or spin–orbit coupling", "program": "dft", "known_error": "In our tests on 54 crystals with direct gaps over 1.2 eV, it missed the refractive index measured below the gap by 3% on average, while Abbe numbers were about a quarter too high, and absorption near the edge was often only half the measured."}, "notes": ["Local fields, which are strong in a molecule or a molecular ion, would lower the index most along its bonds, and can halve the birefringence, though they hardly changed a carbonate's.", "The onsets share the error of HSE06's gap. In our tests on 150 semiconductors to which it gave 1 to 4 eV, HSE06 missed the measured gap by 0.3 eV on average, and was up to about 1 eV too narrow in ionic ones.", "Coordinates of k are in the reciprocal axes of the conventional cell.", "The remaining notes are on the crystal's structure and ground state.", "The gap in r²SCAN+rVV10 is typically 20 to 30% too narrow, by our tests."], "structure": {"cell": {"a": 6.054, "b": 9.637, "c": 11.34, "beta": 115.59}, "sites": [["Ca", "2e", 0, 0.0126, 0.25], ["Zn", "2f", 0.5, 0.2595, 0.25], ["H", "4g", 0.258, 0.3953, 0.9046], ["H", "4g", 0.3609, 0.3794, 0.7132], ["H", "4g", 0.4638, 0.1545, 0.8363], ["H", "4g", 0.4502, 0.0091, 0.6025], ["C", "4g", 0.0354, 0.3556, 0.0059], ["C", "4g", 0.0838, 0.2021, 0.0073], ["C", "4g", 0.1107, 0.4166, 0.4405], ["C", "4g", 0.1433, 0.4401, 0.9463], ["C", "4g", 0.2337, 0.3304, 0.3777], ["O", "2f", 0.5, 0.6822, 0.25], ["O", "4g", 0.0282, 0.1377, 0.5955], ["O", "4g", 0.2173, 0.2013, 0.3787], ["O", "4g", 0.2497, 0.1487, 0.1122], ["O", "4g", 0.3517, 0.3947, 0.3247], ["O", "4g", 0.4081, 0.07, 0.8615]], "relaxed_in": "r²SCAN+rVV10", "starting_structure": "a measured one from the Crystallography Open Database"}, "values": {"refractive_index_at_long_wavelengths": 1.75, "electronic_permittivity": 3.06, "refractive_index_at_589_nm": 1.79, "refractive_index_at_589_nm_by_polarisation": {"at 55° from a": 1.63, "at 30° from c": 1.84, "along b": 1.89}, "birefringence_at_long_wavelengths": 0.224, "birefringence_at_589_nm": 0.258, "abbe_number": 24, "onset_of_direct_absorption_at_1_per_μm_eV": 4.08, "onset_above_band_gap_eV": 0.08, "onset_of_direct_absorption_at_10_per_μm_eV": 4.26, "direct_absorption_at_589_nm_per_μm": 0, "efficiency_of_an_ideal_solar_cell_0.5_μm_thick_by_direct_absorption_percent": 0.0}, "ground_state": {"method": "r²SCAN+rVV10", "program": "dft", "energy_above_hull_meV_per_atom": 121, "magnetic_order": "none"}, "notes_on_the_results": {"notes": ["Every transition is moved up by 0.94 eV, which makes the least direct gap 4.06 eV, as in HSE06. The band gap in HSE06 is 4.00 eV, and without phonons nothing is absorbed between the two.", "The transition across r²SCAN+rVV10's least direct gap, at the zone-boundary point k = (0.5, 0, 0), is weak: its Kane energy 2|p|²/m is 0.16 eV, as a mean over polarisations. The first transition at that point whose mean Kane energy is 1 eV or more lies 0.93 eV higher.", "Some polarisation reaches 1 per μm at 4.06 eV, and at 4.64 eV all of them do, a spread of 0.57 eV. The first polarisation lies along b and the last at 49° from a, 90° apart.", "Up to 11 eV, the mean ε₂, smoothed by 0.1 eV, has 5 peaks, of which the lowest in energy and the most prominent are 2.4 at 5.0 eV, 2.3 at 5.6 eV, 2.0 at 6.2 eV and 2.1 at 7.9 eV."]}, "run_times": {"this_property": ["HSE06 single point with band energies (62 atoms, 12 k-points, bands at 6 k-points): 35 s on 16 vCPUs (Intel Xeon).", "r²SCAN+rVV10 single point with independent-particle optics (62 atoms, 36 k-points, 293 bands, k·p interpolation between the k-points): 57 s on 16 vCPUs (AMD EPYC).", "r²SCAN+rVV10 single point with independent-particle optics (62 atoms, 36 k-points, 1 k-point for the optics, 96 empty bands): 36 s on 16 vCPUs (AMD EPYC).", "Together these used 34 vCPU-minutes."]}}